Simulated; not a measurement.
{"formula": "Bi2SiO5", "space_group": "Pnma", "property": "electric field gradients and quadrupole couplings", "method": {"name": "r²SCAN", "program": "dft", "known_error": "In our tests on 74 crystals, 83 quadrupole couplings of various elements lay typically 10% from the measured ones, and within 25% four times in five, though small ones can be far off."}, "notes": ["The gradients are for atoms at rest. Vzz is the tensor's principal value of largest size. A coupling is the size of eQVzz/h, for the isotope's tabulated quadrupole moment Q (Stone, IAEA, INDC(NDS)-0833, 2021, and for Bi arXiv:2503.19488). A site's number counts its element's sites in the structure's order. The gradients are calculated with harder PAW data than usual, which can change the gradients at elements other than Bi by about a tenth.", "Spin–orbit coupling is left out, which can move the gradients at and beside Bi. In our tests it moved some heavy elements' by next to nothing, and Bi's in Bi₂Se₃ by over half.", "The remaining notes are on the crystal's structure and ground state.", "With spin–orbit coupling a gap in r²SCAN is usually too narrow, so it needn't be nearer the real one than the gap without."], "caution": "Some of these results are doubtful; see the notes after them.", "structure": {"cell": {"a": 10.914, "b": 3.851, "c": 10.953}, "sites": [["Bi", "4c", 0.0578, 0.25, 0.2118], ["Bi", "4c", 0.1482, 0.25, 0.5381], ["Si", "4c", 0.2168, 0.25, 0.8484], ["O", "4c", 0.0049, 0.25, 0.3971], ["O", "4c", 0.0757, 0.25, 0.8016], ["O", "4c", 0.2492, 0.25, -0.003], ["O", "4c", 0.2647, 0.25, 0.359], ["O", "4c", 0.3243, 0.25, 0.7414]], "relaxed_in": "r²SCAN", "starting_structure": "a calculated one from the Materials Project"}, "values": {"sites": {"Bi1": {"Vzz_1e21_V_per_m2": -56.6, "asymmetry": 0.41, "Vzz_axis": "towards a neighbouring O", "isotope": "209Bi", "quadrupole_coupling_size_MHz": 578, "highest_NQR_line_MHz": 94.9}, "Bi2": {"Vzz_1e21_V_per_m2": -26.6, "asymmetry": 0.08, "Vzz_axis": "along c", "isotope": "209Bi", "quadrupole_coupling_size_MHz": 272, "highest_NQR_line_MHz": 45.3}, "Si": {"Vzz_1e21_V_per_m2": 6.67, "asymmetry": 0.16}, "O1": {"Vzz_1e21_V_per_m2": 6.49, "asymmetry": 0.68, "isotope": "17O", "quadrupole_coupling_size_MHz": 4.02, "highest_NQR_line_MHz": 1.12}, "O2": {"Vzz_1e21_V_per_m2": 4.43, "asymmetry": 0.51, "isotope": "17O", "quadrupole_coupling_size_MHz": 2.74, "highest_NQR_line_MHz": 0.786}, "O3": {"Vzz_1e21_V_per_m2": 3.66, "asymmetry": 0.2, "isotope": "17O", "quadrupole_coupling_size_MHz": 2.26, "highest_NQR_line_MHz": 0.674}, "O4": {"Vzz_1e21_V_per_m2": -6.16, "asymmetry": 0.92, "isotope": "17O", "quadrupole_coupling_size_MHz": 3.81, "highest_NQR_line_MHz": 1.02}, "O5": {"Vzz_1e21_V_per_m2": 4.2, "asymmetry": 0.21, "isotope": "17O", "quadrupole_coupling_size_MHz": 2.6, "highest_NQR_line_MHz": 0.773}}}, "ground_state": {"method": "r²SCAN", "program": "dft", "energy_above_hull_meV_per_atom": 115, "magnetic_order": "none"}, "notes_on_the_results": {"notes": ["By Löwdin's projections, Bi1's p orbital along the axis of Vzz holds 0.61 electrons, and the two across it 0.49 each on average; Bi2's p orbital along the axis of Vzz holds 0.58 electrons, and the two across it 0.50 each on average. These counts move charge from anions to cations, so they compare only between sites with like neighbours, and to about 0.03 electron. In our tests an imbalance of under 0.2 electron followed the gradient poorly.", "Where the asymmetry is near 1, Vzz's sign and axis say little.", "The remaining notes are on the crystal's structure and ground state.", "Another structure of this formula, one from the Materials Project in space group Cmc2_1, lies 104 meV per atom below the crystal.", "Without spin–orbit coupling, a wide gap in r²SCAN of an oxide of Bi is typically within about 10% of the measured edge of absorption."]}, "run_times": {"this_property": ["r²SCAN single point with electric field gradients (32 atoms, 90 k-points, 800 eV cutoff): 31 s on 16 vCPUs (AMD EPYC).", "r²SCAN single point (32 atoms, 90 k-points): 17 s on 16 vCPUs (AMD EPYC).", "Together these used 13 vCPU-minutes."]}}